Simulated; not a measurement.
{"formula": "PdAsO4·H2O", "space_group": "C2/c", "property": "magnetic ordering temperature, exchange couplings and magnons", "method": {"name": "r²SCAN fit to collinear orders' energies, with a classical Monte Carlo", "program": "The DFT code and UppASD 6.0.2", "known_error": "On insulators in our tests, it came within a quarter of the measured ordering temperature for 8 of 17, and was mostly too high."}, "notes": ["The couplings are from the energies of collinear orders, with the relaxed crystal held. 20 runs were made, in cells of up to 36 atoms. The k-meshes have 24 to 48 points.", "The magnons are from linear spin-wave theory without anisotropy.", "The Curie–Weiss temperature is much rougher than an ordering temperature, and can have the wrong sign where couplings compete.", "A coupling's neighbours are the number of such pairs that an atom of its first site has, on average.", "With the same couplings, quantum spins S would have mean-field and Curie–Weiss temperatures (S + 1)/S times as large as these classical ones.", "The remaining notes are on the crystal's structure and ground state.", "r²SCAN can choose the wrong magnetic order, or give one to a crystal that really has none."], "caution": "The crystal's structure or ground state is in some doubt; see the notes after the results.", "values": {"neel_temperature_K": 47, "mean_field_temperature_K": 208, "curie_weiss_temperature_K": -226, "model_keeps_the_order": true, "magnon_bandwidth_meV": 105, "fastest_magnon_speed_km_per_s": 64, "slowest_magnon_speed_km_per_s": 8.6, "mean_spins_with_what_they_induce_μB": {"Pd": 1.0}, "chief_couplings": [{"pair": "Pd–Pd", "distance_Å": 4.08, "neighbours": 2, "spins": "opposed", "J_meV": -26.9}, {"pair": "Pd–Pd", "distance_Å": 5.29, "neighbours": 2, "spins": "opposed", "J_meV": -0.7}, {"pair": "Pd–Pd", "distance_Å": 5.29, "neighbours": 2, "spins": "opposed", "J_meV": -0.45}, {"pair": "Pd–Pd", "distance_Å": 5.46, "neighbours": 4, "spins": "parallel", "J_meV": -0.16}, {"pair": "Pd–Pd", "distance_Å": 8.15, "neighbours": 2, "spins": "parallel", "J_meV": -0.9}]}, "structure": {"cell": {"a": 7.042, "b": 7.891, "c": 7.551, "beta": 112.17}, "sites": [["Pd", "4c", 0.25, 0.25, 0], ["H", "8f", 0.0841, 0.0385, 0.7009], ["As", "4e", 0, 0.4264, 0.25], ["O", "4e", 0, 0.8869, 0.25], ["O", "8f", -0.0083, 0.3069, 0.4326], ["O", "8f", 0.2191, 0.4564, 0.8352]], "relaxed_in": "r²SCAN", "starting_structure": "a calculated one from the Open Quantum Materials Database"}, "ground_state": {"method": "r²SCAN", "program": "dft", "energy_above_hull_meV_per_atom": 10, "magnetic_order": "antiferromagnetic"}, "notes_on_the_results": {"notes": ["They are fitted to E = −Σ J e·e over pairs of unit vectors, so a positive J favours parallel spins. There are 10 couplings, out to 8.2 Å, which take in those of longer bonds. Of the couplings, 5 are too small to tell from none, and taken as none. The fit has no separate term for 2 bonds within that reach, the shortest at 7.70 Å, so their couplings are either missing or taken in by others. The fit misses the energies by 0.11 meV per spin, where those energies span 56 meV per spin.", "All of one atom's couplings add up to: Pd +53.7 meV. In such a sum each counts as positive where it favours this order. In the model, parallel spins lie 56 meV per spin above this order, with the structure held.", "In the model this order is stable against every small turn, so no spiral, canting or other order lies lower.", "The remaining notes are on the crystal's structure and ground state.", "Without a U, the gap in r²SCAN of a compound with moments on an open d shell can be several times too narrow."]}, "run_times": {"this_property": ["r²SCAN single point, 19 runs (spin-polarised): from 8 s (36 atoms, 24 k-points) to 28 s (36 atoms, 30 k-points) on 16 vCPUs, summing to 5.6 min.", "r²SCAN single point (18 atoms, 48 k-points, spin-polarised): 26 s on 4 vCPUs (Intel Xeon).", "UppASD, classical Heisenberg Monte Carlo temperature scan with the model's ground state and spin waves (4 spins and 24 couplings per cell, supercells of some thousands of spins): 30 s on 16 vCPUs (Intel Xeon).", "Together these used 99 vCPU-minutes."]}}